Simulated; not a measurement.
{"formula": "PdTi2S4", "space_group": "C2/m", "property": "electric field gradients and quadrupole couplings", "method": {"name": "r²SCAN", "program": "dft", "known_error": "In our tests on 74 crystals, 83 quadrupole couplings of various elements lay typically 10% from the measured ones, and within 25% four times in five, though small ones can be far off."}, "notes": ["The gradients are for atoms at rest. Vzz is the tensor's principal value of largest size. A coupling is the size of eQVzz/h, for the isotope's tabulated quadrupole moment Q (Stone, IAEA, INDC(NDS)-0833, 2021). A site's number counts its element's sites in the structure's order."], "caution": "Some of these results are doubtful; see the notes after them.", "values": {"sites": {"Pd": {"Vzz_1e21_V_per_m2": null}, "Ti": {"Vzz_1e21_V_per_m2": -1.05, "asymmetry": 0.27, "Vzz_axis": "at 53° to its shortest bond (to S)", "isotope": "49Ti", "quadrupole_coupling_size_MHz": 6.25, "highest_NQR_line_MHz": 1.33}, "S1": {"Vzz_1e21_V_per_m2": 4.48, "asymmetry": 0.06, "isotope": "33S", "quadrupole_coupling_size_MHz": 7.51, "highest_NQR_line_MHz": 3.76}, "S2": {"Vzz_1e21_V_per_m2": -4.63, "asymmetry": 0.31, "isotope": "33S", "quadrupole_coupling_size_MHz": 7.77, "highest_NQR_line_MHz": 3.95}}}, "structure": {"cell": {"a": 13.32, "b": 3.446, "c": 5.948, "beta": 116.48}, "sites": [["Pd", "2a", 0, 0, 0], ["Ti", "4i", 0.2553, 0, 0.2507], ["S", "4i", 0.1288, 0, 0.7968], ["S", "4i", 0.367, 0, 0.6999]], "relaxed_in": "r²SCAN", "starting_structure": "a calculated one from the Alexandria database"}, "ground_state": {"method": "r²SCAN", "program": "dft", "energy_above_hull_meV_per_atom": 7, "magnetic_order": "none"}, "notes_on_the_results": {"notes": ["In 10²¹ V/m², Vzz comes out as +2.74 (asymmetry 0.20) at Pd. That isn't given as a value, since it's what is left of large parts that cancel, on which our codes have disagreed.", "At S1 and S2, a coarser mesh of k-points may change the gradient by up to a quarter, or by 0.04 × 10²¹ V/m² where it is small."]}, "run_times": {"this_property": ["r²SCAN single point with electric field gradients, 2 runs (7 atoms): 13 s (1,536 k-points) and 22 s (3,456 k-points) on 16 vCPUs (AMD EPYC)."]}}